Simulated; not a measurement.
{"formula": "Mg5In2", "space_group": "Ibam", "property": "electron–phonon coupling and superconductivity", "method": {"name": "Harmonic phonons and their coupling to the electrons by linear response in r²SCAN, without spin–orbit coupling, and then the isotropic Eliashberg equations, with an assumed μ* of 0.13, the conventional value (arXiv:cond-mat/9604124), which we take at the phonons' root mean square energy", "program": "dft", "known_error": "In our tests on 39 superconductors it gave 0.3 to 5.5 times the measured transition temperature, and typically 1.3 times, on 20 its λ was typically 1.5 times the value inferred from experiment, and a few metals that hardly superconduct, or don't, got transitions of up to 12 K."}, "notes": ["The mesh of phonons stands for a supercell 14 Å wide. The electrons' smearing of 0.4 eV, with which the phonons were calculated, can hide a weak charge-density wave. For the sums over the Fermi surface, the phonons and their coupling were interpolated onto a much denser mesh.", "A transition temperature of zero means that none was found down to 0.1 K.", "Our own script gets the gap at 0 K, which is Δ and not 2Δ, from the isotropic transition by Mitrović's fit, the coherence length from that gap, and the penetration depth from λ and the plasma energy, as means over directions for a crystal without defects."], "caution": "Some of these results are doubtful; see the notes after them.", "values": {"electron_phonon_coupling_lambda": 0.38, "lambda_by_the_element_that_moves": {"Mg": 0.22, "In": 0.16}, "three_lowest_branches_share_of_lambda_percent": 23, "most_strongly_coupled_share_of_the_zone_that_gives_half_of_lambda_percent": 47, "superconducting_temperature_K": 0.14, "superconducting_temperature_at_other_mu_star_K": {"0.10": 0.37, "0.16": 0}, "superconducting_temperature_anisotropic_K": 0.15, "superconducting_temperature_by_mcmillans_formula_K": 0.17, "superconducting_temperature_by_allen_and_dynes_formula_K": 0.18, "superconducting_gap_meV": 0.021, "london_penetration_depth_nm": 44, "coherence_length_nm": 6100, "sommerfeld_coefficient_with_phonon_enhancement_mJ_per_K2_per_mol_of_formula_units": 7.7, "states_of_both_spins_at_fermi_level_per_eV_per_atom": 0.34, "plasma_energy_eV": 5.3, "root_mean_square_fermi_speed_1e6_m_per_s": 0.85, "coupling_weighted_logarithmic_mean_phonon_energy_meV": 12, "coupling_weighted_root_mean_square_phonon_energy_meV": 17, "lambda_times_mean_square_phonon_energy_meV2": 110, "phonon_energy_below_which_half_of_lambda_lies_meV": 12, "highest_phonon_energy_meV": 34}, "structure": {"cell": {"a": 7.311, "b": 14.091, "c": 6.216}, "sites": [["Mg", "4a", 0, 0, 0.25], ["Mg", "8g", 0, 0.2327, 0.25], ["Mg", "8j", 0.1642, 0.4115, 0], ["In", "8j", 0.2326, 0.622, 0]], "relaxed_in": "r²SCAN", "starting_structure": "a calculated one from the Materials Project"}, "ground_state": {"method": "r²SCAN", "program": "dft", "energy_above_hull_meV_per_atom": 0, "magnetic_order": "none"}, "notes_on_the_results": {"notes": ["The anisotropic transition temperature is from equations that let the gap vary over the Fermi surface, and follow the density of states away from the Fermi level. At a quarter of that temperature, the middle 90% of the states at the Fermi level have gaps of 0.018 to 0.027 meV, a spread of 41% of their mean. With a transition under 1 K, that spread is unsure, and isn't among the values.", "With an eighth of the points on the mesh for the Fermi surface, λ comes out within 1%, and the transition within 0.1 K. The full mesh's density of states is within 3% of the converged one. The phonons' own mesh wasn't refined. The phonons were calculated directly at none of the wavevectors that would double the primitive cell, so an instability there could be missed."]}, "run_times": {"this_property": ["r²SCAN single point (14 atoms, 32 k-points): 8 s on 4 vCPUs (AMD EPYC).", "r²SCAN single point (14 atoms, 300 k-points): 14 s on 16 vCPUs (AMD EPYC).", "r²SCAN relaxation (14 atoms, 135 k-points, 4 steps): 12 s on 16 vCPUs (AMD EPYC).", "r²SCAN DFPT electron–phonon coupling with its ground state, Boltzmann resistivity and Eliashberg equations (14 atoms, 72 k-points, 9-point q-mesh, 1,944-point fine k- and q-mesh): 61 min on 60 vCPUs (Intel Xeon).", "Together these used 61 vCPU-hours."]}}